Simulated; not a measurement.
{"formula": "MnPaTiO6", "space_group": "C2/c", "property": "relaxed structure and formation energy", "method": {"name": "r²SCAN+U (U = 1.7 eV on Mn and 1.4 eV on Ti)", "program": "dft", "known_error": "On oxides and halides with a U in our tests, it missed measured formation enthalpies by 0.03 eV per atom and volumes by 1% on average."}, "notes": ["A learned potential took the relaxation's first steps, and DFT finished it. No distortion of lower symmetry was looked for, except any that an order of spins or orbitals brings, so the crystal may be unstable against one.", "The values with spin–orbit coupling rest on a further run, with no atom moved and the spins started along c. All the others leave it out. With Pa to Cm we haven't tested the coupling's effect on the formation energy against measurement, and it can differ much between functionals and between programs.", "The hull is built from a list of measured and predicted phases of these elements, in the same method. Most of those were relaxed by a learned potential and then loosely by DFT, which in a few left the potential's cell as it was.", "The energies of the metals with a U, and of O₂, F₂ and Cl₂, each have a shift that is fitted to measured formation enthalpies.", "A label such as O1 counts that element's sites, in the structure's order.", "The formation energy is relative to Mn's fitted energy, tetragonal Pa, Ti's fitted energy and O₂'s fitted energy.", "Our list of phases has no other structure of this formula, so none was compared.", "Few compounds of Pa have been made, so a missing competing phase is likelier than usual.", "Protactinium has no stable isotope, so this crystal is radioactive.", "In our tests on oxides, the gap in r²SCAN with a U missed measured ones by 0.5 eV on average, and was about as often too wide as too narrow.", "r²SCAN+U can choose the wrong magnetic order, or give one to a crystal that really has none.", "With a U, an order of the d orbitals can distort a crystal far more than it really does."], "caution": "Some of these results are doubtful; see the notes after them.", "values": {"formation_energy_eV_per_atom": -3.005, "energy_above_hull_meV_per_atom": 195, "band_gap_eV": 1.36, "gap_is_direct": false, "least_direct_gap_eV": 1.4, "density_g_per_cm3": 6.52, "volume_Å3_per_atom": 12.16, "magnetic_order": "ferromagnetic", "kind_of_order_is_decided_in_this_method": true, "net_moment_μB_per_formula_unit": 4.0, "formation_energy_with_spin_orbit_eV_per_atom": -3.018, "band_gap_with_spin_orbit_eV": 1.34, "dimensions_of_bonding": 3, "is_polar": false, "nearest_neighbours_Å": {"Ti–O": 1.86, "Mn–O": 1.94, "Pa–O": 2.13}, "neighbours": {"Mn": "6 O (2 at 1.94, 2 at 1.98 and 2 at 2.52 Å) [MnO₆ octahedron, uneven bonds, angles 85 to 95°]", "Pa": "6 O (2 at 2.13, 2 at 2.18 and 2 at 2.21 Å) [PaO₆ octahedron, angles 75 to 103°]", "Ti": "6 O (2 at 1.86, 2 at 2.04 and 2 at 2.05 Å) [TiO₆ octahedron, uneven bonds, angles 83 to 97°]", "O1": "1 Ti at 1.86 Å, 1 Pa at 2.13 Å and 1 Mn at 2.52 Å", "O2": "1 Mn at 1.94 Å, 1 Ti at 2.05 Å and 1 Pa at 2.21 Å", "O3": "1 Mn at 1.98 Å, 1 Ti at 2.04 Å and 1 Pa at 2.18 Å"}, "shortest_distances_of_other_pairs_Å": {"Pa–Ti": 3.03, "Mn–Pa": 3.68, "Mn–Ti": 3.69}, "lowest_mixture_of_other_formulas": [{"formula": "MnPaO4", "space_group": "P2/c", "share_of_atoms": 0.667, "formation_energy_eV_per_atom": -3.149, "structure_is_by_analogy": true}, {"formula": "TiO2", "space_group": "I4_1/amd", "share_of_atoms": 0.333, "formation_energy_eV_per_atom": -3.301, "structure_is_from": "the Materials Project"}], "energy_above_that_mixture_meV_per_atom": 195}, "structure": {"cell": {"a": 5.649, "b": 8.977, "c": 8.683, "beta": 95.99}, "sites": [["Mn", "4a", 0, 0, 0], ["Pa", "4e", 0, 0.3309, 0.25], ["Ti", "4e", 0, 0.6682, 0.25], ["O", "8f", 0.1269, 0.4806, 0.6339], ["O", "8f", 0.136, 0.1622, 0.6284], ["O", "8f", 0.1734, 0.1582, 0.1252]], "relaxed_in": "r²SCAN+U (U = 1.7 eV on Mn and 1.4 eV on Ti)", "before_relaxation": {"source": "a calculated one from the Alexandria database", "space_group": "P-31c", "cell": {"a": 5.441, "c": 8.75}, "sites": [["Mn", "2b", 0, 0, 0], ["Pa", "2c", "1/3", "2/3", 0.25], ["Ti", "2d", "2/3", "1/3", 0.25], ["O", "12i", 0.027, 0.3532, 0.6305]]}}, "notes_on_the_results": {"notes": ["The crystal's relaxation began in space group P-31c with 18 atoms in the primitive cell, and didn't keep that symmetry.", "Through its 6 O, Mn shares corners with 6 Pa and 6 Ti. Through its 6 O, Pa shares edges with 3 Ti, and corners with 6 Mn. Through its 6 O, Ti shares edges with 3 Pa, and corners with 6 Mn.", "The TiO₂ in the mixture lies 8 meV per atom below its usual form, which is in space group P4_2/mnm (COD 9001681).", "Occupations of the d shells' natural orbitals, out of 1 for each spin, with U = 1.7 eV on Mn and 1.4 eV on Ti: Mn, majority 1.00, 0.99 × 2, 0.98, 0.48 and minority 0.24, 0.09 × 2, 0.06, 0.05; Ti, majority 0.31, 0.28, 0.19, 0.16 × 2 and minority 0.30, 0.27, 0.18, 0.16, 0.15.", "The electrons with a U may settle in several states, and this is the lowest that a search found in this cell. The orbitals with a U have less symmetry than the starting structure, and the atoms were free to follow.", "The band gap is indirect, from a point near k = (0.06, 0.98, 0.48) to Γ. Both edges of the gap belong to the majority spin. The least direct gap within one spin lies at Γ. Here k is in the reciprocal axes of the conventional cell."]}, "run_times": {"relaxation_and_ground_state": ["The learned potential PET-OMat, first guess at the structure, which DFT may not use (18 atoms): 14 s on 4 vCPUs (AMD EPYC).", "r²SCAN+U single point, 16 runs (spin-polarised): from 10 s (18 atoms, 75 k-points, light settings) to 1.7 min (18 atoms, 48 k-points) on 4 vCPUs, summing to 9.8 min.", "r²SCAN+U single point, 35 runs (spin-polarised): from 9 s (18 atoms, 192 k-points, light settings) to 8.4 min (72 atoms, 48 k-points, light settings) on 16 vCPUs, summing to 63 min.", "r²SCAN+U search for the lowest filling of the orbitals, 2 runs (18 atoms, spin-polarised, light settings): 13 s (12 k-points) and 18 s (18 k-points) on 4 vCPUs.", "r²SCAN+U search for the lowest filling of the orbitals (72 atoms, 4 k-points, spin-polarised, light settings): 58 s on 16 vCPUs (Intel Xeon).", "r²SCAN+U relaxation, 10 runs (spin-polarised): from 58 s (36 atoms, 24 k-points, 2 steps) to 82 min (72 atoms, 48 k-points, 17 steps) on 16 vCPUs, summing to 3.0 h.", "r²SCAN+U relaxation (72 atoms, 60 k-points, spin-polarised, 2 steps): 9.3 min on 32 vCPUs (Intel Xeon).", "r²SCAN+U single point with band energies, 4 runs (18 atoms, 180 k-points, spin-polarised): from 26 s (bands at 25 k-points) to 51 s (bands at 105 k-points) on 16 vCPUs (Intel Xeon), summing to 2.5 min.", "r²SCAN+U single point with band energies (18 atoms, 32 k-points, bands at 15 k-points, spin-polarised): 43 s on 4 vCPUs (Intel Xeon).", "r²SCAN+U+SOC single point with band energies (18 atoms, 32 k-points, bands at 15 k-points): 98 s on 16 vCPUs (Intel Xeon).", "Together these used 72 vCPU-hours."]}}